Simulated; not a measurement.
{"formula": "Ca2NF", "space_group": "R3m", "property": "spin–orbit splittings at the band edges", "method": {"name": "r²SCAN with spin–orbit coupling", "program": "dft", "known_error": "In our tests on 11 semiconductors with no atom heavier than tellurium, r²SCAN's split-off energies were typically 5% under the measured ones (in Carrier and Wei, arXiv:cond-mat/0403409), while its gaps are usually too narrow, and its spin splittings have had only one test against measurement (Sakano et al., arXiv:1205.3005)."}, "notes": ["The bands, and so the gap, were made self-consistent with spin–orbit coupling, with no atom moved.", "Coordinates of k are in the reciprocal axes of the conventional cell.", "The remaining notes are on the crystal's structure and ground state.", "The gap in r²SCAN is typically 20 to 30% too narrow, by our tests."], "caution": "The crystal's structure or ground state is in some doubt; see the notes after the results.", "structure": {"cell": {"a": 3.468, "c": 18.011}, "sites": [["Ca", "3a", 0, 0, 0], ["Ca", "3a", 0, 0, 0.1921], ["N", "3a", 0, 0, 0.5953], ["F", "3a", 0, 0, 0.4223]], "relaxed_in": "r²SCAN", "starting_structure": "a calculated one from the Alexandria database"}, "values": {"r²SCAN_gap_without_the_coupling_eV": 2.24, "r²SCAN_gap_with_the_coupling_eV": 2.24, "valence_top_at": "zone-boundary point k = (0, 0, 1.5)", "conduction_bottom_at": "Γ", "valence_spin_splitting_meV": 0, "valence_spin_splitting_coefficient_α_eV_Å": "under 0.05", "conduction_spin_splitting_meV": 0, "conduction_spin_splitting_coefficient_α_eV_Å": "under 0.05"}, "ground_state": {"method": "r²SCAN", "program": "dft", "energy_above_hull_meV_per_atom": 79, "magnetic_order": "none"}, "notes_on_the_results": {"notes": ["Without the coupling, neither edge is a threefold level that lies clear of the other bands, so no split-off energy is given.", "Spins at the valence edge: the band's two branches lie within 1 meV of each other. Near the zone-boundary point k = (0, 0, 1.5) they have no splitting that is linear in k, or one with a coefficient under 0.05 eV Å.", "Spins at the conduction edge: the band's two branches lie within 1 meV of each other. Near Γ they have no splitting that is linear in k, or one with a coefficient under 0.05 eV Å.", "The remaining notes are on the crystal's structure and ground state.", "The crystal lies 79 meV per atom above another structure of this formula, one from the Materials Project in space group I4_1/amd."]}, "run_times": {"this_property": ["r²SCAN+SOC single point with band energies (4 atoms, 196 k-points, with a search for the band edges over many further k-points): 10 s on 4 vCPUs (AMD EPYC)."]}}